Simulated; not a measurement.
{"formula": "Ta5W", "space_group": "P4/mmm", "property": "electric field gradients and quadrupole couplings", "method": {"name": "r²SCAN", "program": "dft", "known_error": "In our tests on 74 crystals, 83 quadrupole couplings of various elements lay typically 10% from the measured ones, and within 25% four times in five, though small ones can be far off."}, "notes": ["The gradients are for atoms at rest. Vzz is the tensor's principal value of largest size. A coupling is the size of eQVzz/h, for the isotope's tabulated quadrupole moment Q (Stone, IAEA, INDC(NDS)-0833, 2021). A site's number counts its element's sites in the structure's order.", "Spin–orbit coupling is left out, which can move the gradients at and beside Ta and W. In our tests it moved some heavy elements' by next to nothing, and Bi's in Bi₂Se₃ by over half.", "We haven't compared a gradient at W with measurement, so the known error doesn't cover it."], "caution": "Some of these results are doubtful; see the notes after them.", "structure": {"cell": {"a": 3.269, "c": 9.903}, "sites": [["Ta", "1a", 0, 0, 0], ["Ta", "2g", 0, 0, 0.341], ["Ta", "2h", 0.5, 0.5, 0.1673], ["W", "1d", 0.5, 0.5, 0.5]], "relaxed_in": "r²SCAN", "starting_structure": "a calculated one from the Alexandria database"}, "values": {"sites": {"Ta1": {"Vzz_1e21_V_per_m2": 5.9, "asymmetry": 0.0, "Vzz_axis": "along c", "isotope": "181Ta", "quadrupole_coupling_size_MHz": 452, "highest_NQR_line_MHz": 96.8}, "Ta2": {"Vzz_1e21_V_per_m2": -1.47, "asymmetry": 0.0, "Vzz_axis": "along c", "isotope": "181Ta", "quadrupole_coupling_size_MHz": 112, "highest_NQR_line_MHz": 24.1}, "Ta3": {"Vzz_1e21_V_per_m2": 1.21, "asymmetry": 0.0, "Vzz_axis": "along c", "isotope": "181Ta", "quadrupole_coupling_size_MHz": 92.6, "highest_NQR_line_MHz": 19.8}, "W": {"Vzz_1e21_V_per_m2": -2.17, "asymmetry": 0.0}}}, "ground_state": {"method": "r²SCAN", "program": "dft", "energy_above_hull_meV_per_atom": 14, "magnetic_order": "none"}, "notes_on_the_results": {"notes": ["At Ta2, a coarser mesh of k-points changes the gradient by 6%.", "At Ta3, a coarser mesh of k-points changes the gradient by 6%.", "By Löwdin's projections, Ta1's d orbitals hold 4.16 electrons, and dxy + dx²−y² − (dxz + dyz)/2 − dz² is +0.01, with z along the axis of Vzz; Ta2's d orbitals hold 4.09 electrons, and dxy + dx²−y² − (dxz + dyz)/2 − dz² is −0.01, with z along the axis of Vzz; Ta3's d orbitals hold 4.12 electrons, and dxy + dx²−y² − (dxz + dyz)/2 − dz² is −0.01, with z along the axis of Vzz. These counts move charge from anions to cations, so they compare only between sites with like neighbours, and to about 0.03 electron. A positive imbalance makes Vzz more positive, but uneven p orbitals, which aren't counted, often outweigh it.", "At W, a coarser mesh of k-points may change the gradient by up to a quarter, or by 0.04 × 10²¹ V/m² where it is small."]}, "run_times": {"this_property": ["r²SCAN single point with electric field gradients (6 atoms, 3,888 k-points): 15 s on 16 vCPUs (Intel Xeon).", "r²SCAN single point with electric field gradients (6 atoms, 1,800 k-points): 32 s on 4 vCPUs (Intel Xeon).", "r²SCAN single point (6 atoms, 864 k-points): 18 s on 4 vCPUs (Intel Xeon).", "Together these used 7.3 vCPU-minutes."]}}